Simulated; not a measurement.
{"formula": "FrAgGeF6", "space_group": "P312", "property": "band gap", "method": {"name": "HSE06, without phonons or spin–orbit coupling, but for the values that name the coupling", "program": "dft"}, "notes": ["The change that spin–orbit coupling makes to the gap is from HSE06 made self-consistent with it.", "The remaining notes are on the crystal's structure and ground state.", "Nearly all the compounds of Fr from which the hull is built are copies of like elements' compounds, so a missing competing phase is likelier than usual."], "structure": {"cell": {"a": 5.91, "c": 6.176}, "sites": [["Fr", "1a", 0, 0, 0], ["Ag", "1d", "1/3", "2/3", 0.5], ["Ge", "1f", "2/3", "1/3", 0.5], ["F", "6l", 0.4207, 0.0795, 0.6687]], "relaxed_in": "r²SCAN", "starting_structure": "a guess, made by putting other elements into another crystal's structure, with its cell estimated from like compounds, by learned potentials and a fit to DFT's volumes"}, "values": {"band_gap_eV": 4.97, "gap_type": "direct", "valence_top_at": "Γ", "conduction_bottom_at": "Γ", "least_direct_gap_eV": 4.97, "band_gap_with_spin_orbit_eV": 4.84, "least_direct_gap_with_spin_orbit_eV": 4.84}, "ground_state": {"method": "r²SCAN", "program": "dft", "energy_above_hull_meV_per_atom": 23, "band_gap_eV": 3.49, "band_gap_with_spin_orbit_eV": 3.36, "magnetic_order": "none"}, "notes_on_the_results": {"on_the_method": {"known_error": "In our tests on ten ionic halides to which it gave 4 to 6 eV, HSE06 was 1.1 to 2.6 eV narrower than the measured band gap."}}, "run_times": {"this_property": ["HSE06 single point with band energies, 2 runs (9 atoms): 11 s (3×3×3 k-mesh, bands at 1 k-point) and 17 s (48 k-points, bands at 2 k-points) on 16 vCPUs (Intel Xeon).", "HSE06+SOC single point with band energies (9 atoms, 3×3×3 k-mesh, bands at 1 k-point): 2.3 min on 32 vCPUs (Intel Xeon).", "Together these used 82 vCPU-minutes."]}}